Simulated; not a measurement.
{"formula": "CaAl2S4", "space_group": "Cccm", "property": "lattice thermal conductivity", "of": {"temperature_K": 300}, "method": {"name": "the phonons' Boltzmann equation with three-phonon, four-phonon and isotope scattering, and wave-like tunnelling between branches, on forces from r²SCAN", "program": "The DFT code, phono3py 4.13 and FourPhonon 1.3, with our own scripts for the force constants", "known_error": "In our test of r²SCAN near 300 K on 44 crystals that are bonded in three dimensions, it lay typically 13% above single crystals' measured values and 50% above polycrystals', and one in ten was off by a factor of 2."}, "notes": ["The crystal is taken as perfectly ordered, and any mixing of its elements on one kind of site, as in a solid solution, would usually lower the conductivity, and greatly if their masses differ widely.", "The conductivity is a mean over directions, for the perfect lattice as it is at 0 K, whether or not that survives to this temperature.", "The force constants were fitted to the forces in 100 randomly displaced supercells, with Born charges found by perturbation theory with r²SCAN.", "The strongest bonds set the cubic forces' share, which says little of a loosely held atom.", "The carriers' medians are weighted by the heat that each mode carries, and that of the free path needn't be the product of the other two. These medians follow whichever modes still carry the heat, so more scattering can raise them.", "The carriers' speed along a direction is only its part that way, and the figures that name no direction are of the mean.", "Branches are counted from the lowest at each wavevector.", "The phonons' mesh has 550 wavevectors, and a listed mode's share of the heat is that of all its equivalent wavevectors together. The modes nearest Γ also stand for the longer waves that the mesh misses, so their shares, and those of the lowest frequencies, depend on the mesh.", "Tunnelling between branches is in the conductivity, and is left out of the shares of the heat and of the medians.", "An element's sites are numbered in the order in which the structure lists them.", "Wavevectors q are in the reciprocal axes of the conventional cell.", "The remaining notes are on the crystal's structure and ground state.", "The gap in r²SCAN is typically 20 to 30% too narrow, by our tests."], "caution": "The crystal's structure or ground state is in some doubt; see the notes after the results.", "values": {"conductivity_W_per_m_K": 3.4, "conductivity_by_axis_W_per_m_K": {"a": 6.2, "b": 2.0, "c": 1.8}, "isotopically_pure_conductivity_W_per_m_K": 3.4, "conductivity_in_100_nm_grains_W_per_m_K": 2.7, "conductivity_by_axis_within_one_100_nm_grain_W_per_m_K": {"a": 5.0, "b": 1.7, "c": 1.4}, "frequency_below_which_heat_is_carried_in_100_nm_grains_cm-1": {"50%": 115, "90%": 341}, "percent_of_heat_by_the_lowest_three_branches_in_100_nm_grains": 38, "lattice_thermal_diffusivity_mm2_per_s": 2.1, "isochoric_heat_capacity_MJ_per_m3_K": 1.62, "heat_carriers": {"median_free_path_nm": 8.9, "median_speed_km_per_s": 3.0, "median_lifetime_ps": 3.4, "percent_of_heat_capacity_that_carries_half_the_heat": 3.2}, "heat_carriers_along_the_best_direction": {"median_speed_km_per_s": 2.6, "median_lifetime_ps": 3.0, "percent_of_heat_capacity_that_carries_half_the_heat": 2.9}, "heat_carriers_along_the_worst_direction": {"median_speed_km_per_s": 2.1, "median_lifetime_ps": 4.4, "percent_of_heat_capacity_that_carries_half_the_heat": 0.49}, "frequency_below_which_heat_is_carried_cm-1": {"50%": 84, "90%": 284}, "percent_of_heat_by_frequency_cm-1": {"0 to 50": 30, "50 to 100": 25, "100 to 150": 15, "150 to 200": 10, "200 to 250": 5, "250 to 300": 6, "300 to 350": 2, "350 to 400": 1, "400 to 450": 4, "over 450": 3}, "percent_of_heat_by_branch": {"1": 12, "2": 17, "3": 19, "4": 4, "5": 4, "6": 2, "7 to 42": 43}, "modes_that_carry_the_most_heat": [{"branch": 3, "at": "q = (1/11, 0, 0)", "equivalent_wavevectors": 2, "frequency_cm-1": 39, "speed_km_per_s": 7.5, "lifetime_ps": 48, "percent_of_heat": 6.1}, {"branch": 3, "at": "q = (1/11, 0, 1/5)", "equivalent_wavevectors": 4, "frequency_cm-1": 50, "speed_km_per_s": 6.1, "lifetime_ps": 10, "percent_of_heat": 1.9}, {"branch": 2, "at": "q = (1/11, 0, 1/5)", "equivalent_wavevectors": 4, "frequency_cm-1": 33, "speed_km_per_s": 3.8, "lifetime_ps": 26, "percent_of_heat": 1.9}, {"branch": 3, "at": "q = (1/11, 1/5, 0)", "equivalent_wavevectors": 4, "frequency_cm-1": 49, "speed_km_per_s": 6.2, "lifetime_ps": 8.3, "percent_of_heat": 1.6}, {"branch": 2, "at": "q = (1/11, 1/5, 0)", "equivalent_wavevectors": 4, "frequency_cm-1": 32, "speed_km_per_s": 3.8, "lifetime_ps": 22, "percent_of_heat": 1.5}, {"branch": 1, "at": "q = (1/11, 0, 0)", "equivalent_wavevectors": 2, "frequency_cm-1": 17, "speed_km_per_s": 3.3, "lifetime_ps": 60, "percent_of_heat": 1.5}, {"branch": 3, "at": "q = (0, 0, 1/5)", "equivalent_wavevectors": 2, "frequency_cm-1": 36, "speed_km_per_s": 5.3, "lifetime_ps": 16, "percent_of_heat": 1.4}, {"branch": 3, "at": "q = (1/11, 1/5, 1/5)", "equivalent_wavevectors": 8, "frequency_cm-1": 57, "speed_km_per_s": 5.4, "lifetime_ps": 5.2, "percent_of_heat": 1.4}], "heat_capacity_weighted_anharmonic_linewidth_percent_of_frequency": 1.7, "cubic_forces_at_classical_thermal_displacements_percent_of_harmonic": 16, "four_phonon_percent_of_heat_carrying_phonons_scattering": 13, "tunnelling_percent_of_conductivity": 7}, "structure": {"cell": {"a": 5.938, "b": 10.189, "c": 10.188}, "sites": [["Ca", "4a", 0, 0, 0.25], ["Al", "8l", 0.0012, 0.2631, 0], ["S", "8k", 0.25, 0.25, 0.1674], ["S", "8l", 0.23, 0.9163, 0]], "relaxed_in": "r²SCAN", "starting_structure": "a calculated one from the Alexandria database"}, "ground_state": {"method": "r²SCAN", "program": "dft", "energy_above_hull_meV_per_atom": 14, "magnetic_order": "none"}, "notes_on_the_results": {"notes": ["The conductivity would be 17% higher without four-phonon scattering, and unchanged in the relaxation-time approximation.", "Our own correction for the longest sound waves, which phono3py's mesh samples poorly, gives 8% of the conductivity.", "The grains' walls are taken to scatter every phonon. The conductivity in grains includes 0.25 W/(m K) of tunnelling, which was calculated again with the walls' scattering added to the modes' widths. The values by axis within one grain include tunnelling.", "Tunnelling isn't calculated again for the mean values without four-phonon scattering and with one isotope of each element, but is held at 0.25 W/(m K).", "By the fitted force constants, the lowest optical mode at Γ is 70 cm⁻¹, moving the atoms mostly along b, with 68% of its kinetic energy on S (36% on S2 and 31% on S1) and 29% on Al; and the lowest mode of the waves that double the cell, at q = (0, 0, 1/2), is 40 cm⁻¹, moving the atoms mostly along b, with 60% of its kinetic energy on S (30% on S2 and 30% on S1), 24% on Al and 15% on Ca. Under 40 cm⁻¹ the fit can be off by tens of cm⁻¹, and can hide a weak instability. A mode can be low because its atoms are heavy, so these shares needn't show which atom is held most loosely.", "A separate calculation of its harmonic spectrum, by frozen waves, found no imaginary mode at its own wavevectors.", "The remaining notes are on the crystal's structure and ground state.", "The crystal lies 14 meV per atom above another structure of this formula, one from the Materials Project in space group Fddd."]}, "run_times": {"this_property": ["Drawing of randomly displaced supercells: 1 s on 4 vCPUs (AMD EPYC).", "r²SCAN single point, 102 runs: from 7 s (56 atoms, 6 k-points) to 20 s (70 atoms, 12 k-points) on 16 vCPUs (AMD EPYC), summing to 18 min.", "r²SCAN single point, 2 runs (42 atoms, 6 k-points): 15 to 16 s each on 4 vCPUs (AMD EPYC).", "r²SCAN DFPT permittivity and Born charges with their ground state (14 atoms, 32 k-points, further k-points of its own for the field's response): 10 s on 16 vCPUs (AMD EPYC).", "phono3py and FourPhonon, phonon Boltzmann transport with three-phonon scattering and randomly sampled four-phonon processes, after a fit of force constants to given forces (14 atoms, 550 three-phonon q-points): 5.0 min on 16 vCPUs (AMD EPYC).", "Together these used 6.2 vCPU-hours."]}}